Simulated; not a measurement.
{"step": "CH2C(CH2)CHO* + O* → CH2C(CH2)CO* + OH*", "face": "Ru(10-11)", "about": "Part of a network of reactions for the thermal atomic layer deposition of Ru on itself. The slab was cut from the crystal at rev-vdW-DF2's lattice (a = 2.711, c = 4.276 Å), and is 6.5 Å thick, with its lowest 50% of atoms held. In rev-vdW-DF2 its surface energy is 10% above that of the lowest face that was tried, (0001). In rev-vdW-DF2's tests of this slab with Cl, CO and an adatom, a finer k-mesh than the energies' moved an energy of adsorption by up to 0.02 eV (1.0%), a wider cell (where the site was the same) by 0.008 eV (0.4%), and more held layers by 0.09 eV (4.8%), where the percentages are of those energies' mean size.", "method": "Plane-wave PAW DFT in our DFT code. rev-vdW-DF2 made the structures and vibrations, from starts that learned potentials proposed, and r²SCAN+rVV10, optB88-vdW and RPBE are single points on those structures. optB88-vdW is close kin to rev-vdW-DF2, so their agreement shows little, and RPBE has no dispersion, so it binds large fragments too weakly. A star marks what is adsorbed. Each fragment is alone in its cell on a clean face, where a film that grows is crowded and rough. Energies are electronic, with no zero-point energy unless they say so. The slab is Ru56, with its lowest 28 atoms held, in a cell of 0.93 nm² by 22.5 Å, with a dipole correction. Its k-mesh is 2×2 shifted for structures and 3×3 for energies, which are extrapolated from a Gaussian smearing of 0.2 eV. Each energy had a search for lower electronic states. rev-vdW-DF2's also tested for a magnet, and the other methods have spin only where it found one. Wavenumbers are with the slab held still, so by the reduced mass the stretch of a bond to one of its atoms is too low, by up to about half where that atom is much the lighter. Reactants and products are each at their lowest found, and apart, from runs that aren't among those timed here. Atoms count as bonded within 1.22 times the sum of their covalent radii plus 0.1 Å, and hollows of different stacking aren't told apart.", "search": "The learned potential PET-MAD began 18 scans and 40 guesses with the bonds half made, and refined the lowest, which it also tried at 24 other places. Another learned potential climbed from 32 copies of the lowest tops. DFT tried 4 of the lowest paths, and a lower one may exist. Moves between sites and conformers are taken to be faster than the step. One calculator jumped between all these structures, which is the likely cause of any warning on its trajectory's energy.", "known_errors": ["Against 15 barriers of small molecules on Ru, Rh, Ir and NiAl, derived from measurements (three are those of functionals that match molecular beams, one of them RPBE), the mean absolute error was 0.41 eV (46% of the mean size) in rev-vdW-DF2, 0.50 (55%) in r²SCAN+rVV10, 0.35 (39%) in optB88-vdW and 0.16 (18%) in RPBE. On average rev-vdW-DF2 put the 7 from the gas 0.56 eV (77%) too low, the 5 splittings on the surface 0.29 eV (31%) too low and the 3 recombinations 0.28 eV (22%) too high. In rev-vdW-DF2, 29 differences between them of over 0.2 eV (0.87 on average) were 58% off, and 86% had the right sign. So rev-vdW-DF2 missed our pass mark (0.2 eV and 25%, with differences under 50% off and 85% right in sign). RPBE met it. Trends between faces are barely tested. No measured case had a halogen, a precursor or a large ligand, or was on Mo or a silicide.", "A random 162 steps were searched again on PET-MAD alone, about three times as hard and from another seed. In rev-vdW-DF2 its top was over 0.1 eV lower (about 14% of a typical barrier) in 24, and that much higher in 11. Only 10 of the lower ones were converged saddles that lead to the products, and those were at most 0.5 eV lower.", "As a test of the program alone, VASP made r²SCAN+rVV10 single points on the same structures for 1099 steps of smaller fragments without spin. Its barriers differed from our DFT code's by a mean 0.004 eV (0.6% of their mean size), and by at most 0.03."], "outcome": "The top is a saddle that was converged on DFT's forces, with a negative curvature along its mode. DFT relaxations from its two sides gave the structures before and after it. Those could stop at 0.05 eV/Å, so either may be a shelf and no true minimum.", "top_above_the_reactants_eV": {"rev-vdW-DF2": 1.5, "r²SCAN+rVV10": 1.64, "optB88-vdW": 1.43, "RPBE": 1.35, "range": "0.29 eV, 20% of their mean size (0.21 eV without RPBE)"}, "reaction_energy_eV": {"rev-vdW-DF2": 0.42, "r²SCAN+rVV10": 0.38, "optB88-vdW": 0.44, "RPBE": 0.45, "range": "0.07 eV, 17% of their mean size (0.06 eV without RPBE)", "signs": "agree"}, "rates": {"about": "By transition-state theory, at kT/h over the highest in free energy of the top and the two sides, with no tunnelling, diffusion or count of equivalent paths. Where two fragments meet, a constant is per site, and is to be multiplied by both coverages. The adsorbate's atoms vibrate harmonically on a rigid slab, with imaginary modes and those under 50 cm⁻¹ raised to that, which understates the entropy of what is loosely bound.", "°C": [200, 300, 400], "forward": {"rev-vdW-DF2_zero_point_change_to_the_top_eV": -0.11, "rev-vdW-DF2_prefactor_over_the_top_at_300_°C_per_s": "1.3e+13", "log10_rate_constant_per_s": {"rev-vdW-DF2": [-1.7, 0.9, 2.8], "r²SCAN+rVV10": [-3.2, -0.3, 1.7], "optB88-vdW": [-0.9, 1.6, 3.3], "RPBE": [-0.2, 2.2, 3.9], "range": [3.0, 2.5, 2.2], "range_without_RPBE": [2.3, 1.9, 1.6]}}, "backward": {"rev-vdW-DF2_zero_point_change_to_the_top_eV": -0.11, "rev-vdW-DF2_prefactor_over_the_top_at_300_°C_per_s": "8.8e+12", "log10_rate_constant_per_s": {"rev-vdW-DF2": [2.6, 4.4, 5.7], "r²SCAN+rVV10": [0.6, 2.8, 4.3], "optB88-vdW": [3.5, 5.2, 6.3], "RPBE": [4.4, 5.9, 6.9], "range": [3.8, 3.1, 2.6], "range_without_RPBE": [2.9, 2.4, 2.0]}}}, "in_rev-vdW-DF2": {"apart": {"CH2C(CH2)CHO*": "C to 2 Ru (×2); C to 1 Ru (×2); O to 2 Ru", "O*": "O to 3 Ru", "CH2C(CH2)CO*": "C to 1 Ru (×2); C to 2 Ru (×2); O to 2 Ru", "OH*": "O to 3 Ru"}, "along_the_path": {"before": {"eV_against_the_top_on_the_structures_mesh": -1.48, "parting_C8–H9_Å": 1.1, "forming_H9–O11_Å": 2.57, "bonded": "C to 1 Ru (×3); O to 1 Ru; O to 3 Ru"}, "top": {"eV_against_the_top_on_the_structures_mesh": 0.0, "parting_C8–H9_Å": 1.51, "forming_H9–O11_Å": 1.18, "bonded": "C to 1 Ru (×3); O to 1 Ru; O to 2 Ru"}, "after": {"eV_against_the_top_on_the_structures_mesh": -0.98, "parting_C8–H9_Å": 4.36, "forming_H9–O11_Å": 0.97, "bonded": "C to 1 Ru (×3); C to 2 Ru; O to 2 Ru; O to 3 Ru"}}, "at_the_top": {"bonds_to_the_slab_Å": {"C1–Ru(s)": [2.17], "C5–Ru(s)": [2.14], "C8–Ru(s)": [2.06], "O10–Ru(s)": [1.99], "O11–Ru(s)": [2.05, 2.07]}, "own_bonds_Å": {"C1–C4": 1.45, "C4–C5": 1.45, "C4–C8": 1.46, "C8–O10": 1.32, "H9–O11": 1.18}, "bader_charge_e": -1.39, "bader_charges_e": {"C1": -0.16, "C4": -0.05, "C5": -0.16, "C8": 0.35, "O10": -1.0, "O11": -0.94}, "work_function_eV": {"clean": 5.2, "with_it": 4.98}, "d_band_centre_of_the_bonded_atoms_when_clean_eV": -1.38, "largest_move_of_a_slab_atom_Å": 0.18, "wavenumbers_cm-1": "1430i 90 122 179 280 301 338 346 379 403 421 466 515 565 622 629 678 834 893 924 974 979 1079 1194 1205 1249 1282 1388 1410 2887 2981 3038 3053", "structure_Å": "C1 0.00 0.00 1.91; H2 -1.07 -0.08 2.18; H3 0.48 0.84 2.43; C4 0.72 -1.26 1.93; C5 2.16 -1.30 2.13; H6 2.58 -0.40 2.60; H7 2.56 -2.22 2.56; C8 -0.02 -2.51 1.71; H9 0.77 -3.80 1.78; O10 -1.32 -2.54 1.94; O11 1.41 -4.74 1.46; Ru(s) 0.36 0.19 -0.22; Ru(s) 2.71 -1.18 0.06; Ru(s) 0.35 -2.52 -0.32; Ru(s) -2.25 -2.58 0.18; Ru(s) 0.40 -5.25 -0.27; Ru(s) 2.64 -3.94 0.02"}}, "run_times": ["a search for a fragment's poses with the learned potential PET-MAD (66 atoms): 327 s on 16 vCPUs (AMD EPYC).", "a search for a step's saddles with the learned potential PET-MAD (67 atoms): 1,352 s on 16 vCPUs (AMD EPYC).", "rev-vdW-DF2 search for a saddle and its ends in our DFT code, with the learned potential PET-MAD choosing the steps, 2 runs (67 atoms): 548 to 677 s each on 16 vCPUs (AMD EPYC, Intel Xeon).", "rev-vdW-DF2 relaxation of a slab in our DFT code (56 atoms): 27 s on 16 vCPUs (AMD EPYC).", "rev-vdW-DF2 single point on a slab in our DFT code, with a search for lower electronic states, 3 runs (56 to 67 atoms): 19 to 248 s each on 16 vCPUs (AMD EPYC).", "r²SCAN+rVV10 single point on a slab in our DFT code, with a search for lower electronic states, 2 runs (56 to 67 atoms): 121 to 134 s each on 16 vCPUs (AMD EPYC).", "optB88-vdW single point on a slab in our DFT code, with a search for lower electronic states, 2 runs (56 to 67 atoms): 42 to 45 s each on 16 vCPUs (AMD EPYC).", "RPBE single point on a slab in our DFT code, with a search for lower electronic states, 2 runs (56 to 67 atoms): 44 to 65 s each on 16 vCPUs (Intel Xeon).", "searches for saddles and their ends with a learned potential, and not DFT (67 atoms): 17 s on one shared H100.", "rev-vdW-DF2 force constants of an adsorbate by finite differences in our DFT code, 2 runs (67 atoms): 268 to 468 s each on 16 vCPUs (AMD EPYC)."]}